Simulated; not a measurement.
{"formula": "LaRu", "space_group": "P6_3/mmc", "property": "electric field gradients and quadrupole couplings", "method": {"name": "r²SCAN", "program": "dft", "known_error": "In our tests on 74 crystals, 83 quadrupole couplings of various elements lay typically 10% from the measured ones, and within 25% four times in five, though small ones can be far off."}, "notes": ["The gradients are for atoms at rest. Vzz is the tensor's principal value of largest size. A coupling is the size of eQVzz/h, for the isotope's tabulated quadrupole moment Q (Stone, IAEA, INDC(NDS)-0833, 2021)."], "caution": "Some of these results are doubtful; see the notes after them.", "values": {"sites": {"La": {"Vzz_1e21_V_per_m2": 9.49, "asymmetry": 0.0, "Vzz_axis": "along c", "isotope": "139La", "quadrupole_coupling_size_MHz": 47.3, "highest_NQR_line_MHz": 10.1}, "Ru": {"Vzz_1e21_V_per_m2": 5.56, "asymmetry": 0.0, "isotope": "101Ru", "quadrupole_coupling_size_MHz": 61.8, "highest_NQR_line_MHz": 18.5}}}, "structure": {"cell": {"a": 4.934, "c": 4.835}, "sites": [["La", "2c", "1/3", "2/3", 0.25], ["Ru", "2a", 0, 0, 0]], "relaxed_in": "r²SCAN", "starting_structure": "a calculated one from the Open Quantum Materials Database"}, "ground_state": {"method": "r²SCAN", "program": "dft", "energy_above_hull_meV_per_atom": 0, "magnetic_order": "none"}, "notes_on_the_results": {"notes": ["At Ru, a coarser mesh of k-points may change the gradient by up to a quarter, or by 0.04 × 10²¹ V/m² where it is small."]}, "run_times": {"this_property": ["r²SCAN single point with electric field gradients (4 atoms, 23×23×23 k-mesh): 12 s on 16 vCPUs (AMD EPYC).", "r²SCAN single point with electric field gradients (4 atoms, 17×17×17 k-mesh): 14 s on 4 vCPUs (AMD EPYC).", "Together these used 4.1 vCPU-minutes."]}}